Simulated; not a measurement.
{"formula": "Sc4GaBiO", "space_group": "Cmcm", "property": "magnetic ground state among collinear orders", "method": {"name": "r²SCAN", "program": "dft", "known_error": "On metals with no moment on V to Ni or in an f shell in our tests, it told rightly whether a magnet has a net moment or is an antiferromagnet in 4 of 7, gave moments to 7 of 18 that have no magnetic order, and made weak magnets' moments several times too large. Its competing phases and elements may have used any of our builds. Put on one zero, their energies agreed within 0.13 meV per atom in nine of ten, but about one magnetic run in fifty ended in another state."}, "notes": ["The moments are spins alone, and a site's is that within a sphere whose radius is about 0.4 of its atom's shortest bond.", "A label such as Sc1 counts that element's sites, in the structure's order.", "The values with spin–orbit coupling rest on a further run, with no atom moved and the spins started along c. All the others leave it out.", "The polarisation is averaged over about 0.1 eV.", "r²SCAN can give a metal moments that are too large, or that the real one lacks, and can choose the wrong order."], "caution": "Some of these results are doubtful; see the notes after them.", "values": {"magnetic_order": "ferromagnetic", "kind_of_order_is_decided_in_this_method": true, "net_moment_μB_per_formula_unit": 1.49, "magnetisation_T": 0.12, "site_moments_μB": {"Sc1": 0.29, "Sc2": 0.23, "Sc3": 0.13, "Ga": -0.05}, "spin_polarisation_at_fermi_level_percent": 20, "with_spin_orbit": {"sizes_of_spin_moments_μB": {"Sc": {"from": 0.15, "to": 0.31}}, "net_spin_moment_μB_per_formula_unit": 1.65}, "without_it_on_the_same_k_points": {"sizes_of_spin_moments_μB": {"Sc": {"from": 0.15, "to": 0.31}}, "net_spin_moment_μB_per_formula_unit": 1.67}, "list_of_orders": [{"order": "parallel spins", "energy_meV_per_magnetic_atom": 0}, {"order": "spins opposed in all of the Sc1–Sc1 pairs at 3.70 Å, all of the Sc1–Sc2 pairs at 5.22 Å and none of the Sc1–Sc1 pairs at 6.97 Å (0.2 μB on only 1/4 of the Sc)", "energy_meV_per_magnetic_atom": 19.5}, {"order": "spins opposed in none of the Sc1–Sc1 pairs at 3.70 Å and all at 6.97 Å (0.2 μB on only 1/4 of the Sc)", "energy_meV_per_magnetic_atom": 26}]}, "structure": {"cell": {"a": 5.987, "b": 15.454, "c": 6.001}, "sites": [["Sc", "4c", 0, 0.0679, 0.25], ["Sc", "4c", 0, 0.4108, 0.25], ["Sc", "8d", 0.25, 0.25, 0], ["Ga", "4c", 0, 0.8839, 0.25], ["Bi", "4c", 0, 0.6046, 0.25], ["O", "4c", 0, 0.259, 0.25]], "relaxed_in": "r²SCAN", "starting_structure": "a calculated one from the Alexandria database"}, "ground_state": {"method": "r²SCAN", "program": "dft", "energy_above_hull_meV_per_atom": 88}, "notes_on_the_results": {"notes": ["By their coarse meshes of k-points, the list's energies can be several meV off.", "The pairs that O bridges at over 140° are Sc–O–Sc at 5.30 Å (180°).", "This is the lowest state found from 22 collinear starts. The list's distances and energies, per magnetic atom, are from rougher runs with fewer k-points, on the structure relaxed from parallel spins. With the two compared states relaxed and with the full k-points, the best other state lies 16.9 meV per magnetic atom higher. The list leaves out the state without moments, which lies at +31. The atoms that count as magnetic here are half of the Sc."]}}